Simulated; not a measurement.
{"formula": "Ti45Se16", "space_group": "C2/m", "property": "relaxed structure and formation energy", "method": {"name": "r²SCAN", "program": "dft", "known_error": "On compounds other than oxides and halides in our tests, it missed measured formation enthalpies by 0.06 eV per atom and volumes by 1.6% on average. Its competing phases and elements may have used any of our builds. Put on one zero, their energies agreed within 0.13 meV per atom in nine of ten, but about one magnetic run in fifty ended in another state."}, "notes": ["A learned potential took the relaxation's first steps, and DFT finished it. No distortion of lower symmetry was looked for, except any that an order of spins or orbitals brings, so the crystal may be unstable against one.", "The hull is built from a list of measured and predicted phases of these elements, in the same method. Most of those were relaxed by a learned potential and then loosely by DFT, which in a few left the potential's cell as it was.", "In our tests the cohesive energies of 22 transition metals missed by 0.4 eV per atom on average, and a compound carries its elements' errors in proportion.", "The states at the Fermi level are averaged over about 0.1 eV.", "A label such as Ti1 counts that element's sites, in the structure's order.", "The formation energy is relative to ω-Ti (lower in r²SCAN than its usual form) and trigonal Se.", "Our list of phases has no other structure of this formula, so none was compared.", "r²SCAN can give a metal moments that are too large, or that the real one lacks, and can choose the wrong order."], "structure": {"cell": {"a": 35.448, "b": 3.451, "c": 16.431, "beta": 91.44}, "sites": [["Ti", "2a", 0, 0, 0], ["Ti", "4i", 0.0068, 0, 0.7043], ["Ti", "4i", 0.0375, 0, 0.5444], ["Ti", "4i", 0.0869, 0, 0.9487], ["Ti", "4i", 0.088, 0, 0.3728], ["Ti", "4i", 0.1031, 0, 0.1628], ["Ti", "4i", 0.1339, 0, 0.5646], ["Ti", "4i", 0.1796, 0, 0.2942], ["Ti", "4i", 0.1865, 0, 0.7507], ["Ti", "4i", 0.2166, 0, 0.4805], ["Ti", "4i", 0.2201, 0, 0.0142], ["Ti", "4i", 0.2642, 0, 0.6377], ["Ti", "4i", 0.2722, 0, 0.8434], ["Ti", "4i", 0.2899, 0, 0.1163], ["Ti", "4i", 0.2997, 0, 0.4021], ["Ti", "4i", 0.3432, 0, 0.5695], ["Ti", "4i", 0.3564, 0, 0.9707], ["Ti", "4i", 0.3783, 0, 0.1689], ["Ti", "4i", 0.4325, 0, 0.3341], ["Ti", "4i", 0.4404, 0, 0.9415], ["Ti", "4i", 0.4476, 0, 0.7479], ["Ti", "4i", 0.4713, 0, 0.1311], ["Ti", "4i", 0.4794, 0, 0.5909], ["Se", "4i", 0.027, 0, 0.1497], ["Se", "4i", 0.0702, 0, 0.7891], ["Se", "4i", 0.1594, 0, 0.9141], ["Se", "4i", 0.1736, 0, 0.135], ["Se", "4i", 0.2585, 0, 0.2591], ["Se", "4i", 0.3605, 0, 0.3173], ["Se", "4i", 0.3755, 0, 0.7186], ["Se", "4i", 0.4125, 0, 0.5045]], "relaxed_in": "r²SCAN", "before_relaxation": {"source": "a calculated one from the Materials Project", "space_group": "C2/m", "cell": {"a": 35.388, "b": 3.487, "c": 16.478, "beta": 91.72}, "sites": [["Ti", "2a", 0, 0, 0], ["Ti", "4i", 0.006, 0, 0.7057], ["Ti", "4i", 0.0366, 0, 0.5432], ["Ti", "4i", 0.0869, 0, 0.9496], ["Ti", "4i", 0.0906, 0, 0.3775], ["Ti", "4i", 0.1034, 0, 0.1648], ["Ti", "4i", 0.1334, 0, 0.5663], ["Ti", "4i", 0.1795, 0, 0.2936], ["Ti", "4i", 0.1869, 0, 0.7505], ["Ti", "4i", 0.2174, 0, 0.4817], ["Ti", "4i", 0.2204, 0, 0.0122], ["Ti", "4i", 0.263, 0, 0.6393], ["Ti", "4i", 0.2722, 0, 0.8407], ["Ti", "4i", 0.2907, 0, 0.1153], ["Ti", "4i", 0.2997, 0, 0.4], ["Ti", "4i", 0.3413, 0, 0.5677], ["Ti", "4i", 0.3545, 0, 0.9728], ["Ti", "4i", 0.3792, 0, 0.1675], ["Ti", "4i", 0.4327, 0, 0.3342], ["Ti", "4i", 0.4409, 0, 0.9409], ["Ti", "4i", 0.4483, 0, 0.749], ["Ti", "4i", 0.472, 0, 0.1336], ["Ti", "4i", 0.4789, 0, 0.5918], ["Se", "4i", 0.0271, 0, 0.1489], ["Se", "4i", 0.0702, 0, 0.789], ["Se", "4i", 0.1592, 0, 0.9134], ["Se", "4i", 0.1736, 0, 0.1345], ["Se", "4i", 0.2592, 0, 0.2569], ["Se", "4i", 0.3605, 0, 0.3153], ["Se", "4i", 0.3757, 0, 0.7172], ["Se", "4i", 0.4123, 0, 0.5026]]}}, "values": {"formation_energy_eV_per_atom": -0.74, "energy_above_hull_meV_per_atom": 0, "cohesive_energy_eV_per_atom": 4.86, "band_gap_eV": 0.0, "states_at_fermi_level_per_eV_per_atom": 0.71, "unenhanced_sommerfeld_coefficient_mJ_per_K2_per_mol_of_atoms": 1.68, "density_g_per_cm3": 5.65, "volume_Å3_per_atom": 16.47, "magnetic_order": "antiferromagnetic", "kind_of_order_is_decided_in_this_method": true, "net_moment_μB_per_formula_unit": 0.0, "dimensions_of_bonding": 3, "is_polar": false, "nearest_neighbours_Å": {"Ti–Se": 2.53, "Ti–Ti": 2.66}, "neighbours": {"Ti1": "2 Se at 2.62 Å and 12 Ti at 2.87 to 3.45 Å", "Ti2": "2 Se at 2.61 and 2.71 Å and 11 Ti (7 at 2.70 to 2.87 and 4 at 3.28 to 3.45 Å)", "Ti3": "2 Se at 2.62 Å and 12 Ti (8 at 2.81 to 3.00 and 4 at 3.38 to 3.45 Å)", "Ti4, Ti11, Ti12, Ti15, Ti16 and Ti20": "2 Se at 2.56 to 2.73 Å and 12 Ti at 2.66 to 3.55 Å", "Ti5": "4 Se at 2.65 Å and 13 Ti at 2.89 to 3.56 Å", "Ti6 and Ti8": "4 Se at 2.55 to 2.87 Å and 11 Ti at 2.84 to 3.55 Å", "Ti7 and Ti22": "4 Se at 2.60 to 2.64 Å and 12 Ti at 2.93 to 3.54 Å", "Ti9": "5 Se (2 at 2.61, 2 at 2.63 and 1 at 2.88 Å) and 11 Ti at 2.89 to 3.54 Å", "Ti10": "14 Ti at 2.66 to 3.45 Å", "Ti13": "4 Se (2 at 2.60 and 2 at 2.63 Å) and 11 Ti (4 at 2.89 to 2.91 and 7 at 3.35 to 3.45 Å)", "Ti14 and Ti21": "3 Se at 2.55 to 2.62 Å and 11 Ti at 2.77 to 3.45 Å", "Ti17": "4 Se (2 at 2.63 and 2 at 2.65 Å) and 11 Ti at 2.94 to 3.45 Å", "Ti18": "5 Se (1 at 2.53, 2 at 2.56 and 2 at 2.60 Å) and 10 Ti at 2.89 to 3.45 Å", "Ti19": "4 Se (1 at 2.56, 2 at 2.66 and 1 at 2.90 Å) and 10 Ti (4 at 2.83 to 2.84 and 6 at 3.29 to 3.45 Å)", "Ti23": "13 Ti at 2.70 to 3.45 Å and 1 Se at 2.73 Å", "Se1 and Se3": "9 Ti at 2.55 to 2.88 Å", "Se2 and Se7": "8 Ti at 2.59 to 2.70 Å", "Se4 and Se6": "7 Ti at 2.53 to 2.65 Å", "Se5": "9 Ti at 2.56 to 2.87 Å", "Se8": "9 Ti at 2.62 to 2.90 Å"}, "lowest_mixture_of_other_formulas": [{"formula": "Ti8Se3", "space_group": "C2/m", "share_of_atoms": 0.541, "formation_energy_eV_per_atom": -0.764, "structure_is_from": "the Materials Project"}, {"formula": "Ti3Se", "space_group": "P4_2/n", "share_of_atoms": 0.459, "formation_energy_eV_per_atom": -0.703, "structure_is_by_analogy": true}], "energy_above_that_mixture_meV_per_atom": -4}, "notes_on_the_results": {"notes": ["Through their 1 to 5 Se, Ti1 to Ti9 and Ti11 to Ti23 each share a face with 0 to 1 Ti, edges with 0 to 11 Ti, and corners with 8 to 19 Ti (Ti–Se–Ti 61 to 143°).", "The relaxed crystal is itself among the listed phases, one from the Materials Project, and the Materials Project or the COD lists a sample in its space group."]}, "run_times": {"relaxation_and_ground_state": ["The learned potential PET-MAD, first guess at the structure, which DFT may not use (61 atoms): 17 s on 4 vCPUs (Intel Xeon).", "r²SCAN single point, 8 runs (spin-polarised): from 6 s (61 atoms, 20 k-points) to 44 s (122 atoms, 120 k-points) on one H100 GPU, summing to 2.4 min.", "r²SCAN single point, 2 runs (61 atoms, 40 k-points, light settings): 3.4 min and 11 min (spin-polarised) on 4 vCPUs (Intel Xeon Platinum 8488C).", "r²SCAN single point, 7 runs (spin-polarised): from 3.5 min to 17 min (both of those: 122 atoms, 20 k-points, light settings) on 16 vCPUs, summing to 48 min.", "r²SCAN relaxation, 2 runs (spin-polarised, 6 steps): 12 s (61 atoms, 48 k-points) and 30 s (122 atoms, 24 k-points) on one H100 GPU.", "r²SCAN relaxation, 2 runs (61 atoms, 48 k-points, spin-polarised, 6 steps): 8.2 to 9.5 min each on 16 vCPUs (AMD EPYC).", "r²SCAN single point, 4 runs (spin-polarised, light settings): from 48 s to 3.0 min (both of those: 61 atoms, 40 k-points) on one H100 GPU, summing to 6.5 min.", "r²SCAN single point, 8 runs (spin-polarised, light settings): from 10 min (61 atoms, 40 k-points) to 1.8 h (122 atoms, 20 k-points) on 16 vCPUs, summing to 6.6 h.", "r²SCAN single point (122 atoms, 30 k-points, spin-polarised, light settings): 32 min on 32 vCPUs (AMD EPYC).", "r²SCAN single point, with its SCF unconverged, 2 runs (122 atoms, 30 k-points, spin-polarised, light settings): 28 to 67 min each on 32 vCPUs (AMD EPYC).", "r²SCAN single point, out of memory (122 atoms, 30 k-points, spin-polarised, light settings): 5 s on 32 vCPUs (AMD EPYC).", "r²SCAN single point with band energies (61 atoms, 240 k-points, bands at 79 k-points, spin-polarised): 29 s on one H100 GPU.", "Together these used 193 vCPU-hours and 10 min of an H100."]}}